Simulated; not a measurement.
{"formula": "NaRuMo2O8", "space_group": "C2/m", "property": "electric field gradients and quadrupole couplings", "method": {"name": "r²SCAN+U (U = 2.7 eV on Mo)", "program": "dft", "known_error": "In our tests on 74 crystals, none a known magnet or with a U, 83 quadrupole couplings lay typically 10% from the measured ones, but small ones can be far off, and in four salts with nearly degenerate d orbitals Fe's Mössbauer splittings were mostly 1.6 to 3 times too large."}, "notes": ["The gradients are for atoms at rest. Vzz is the tensor's principal value of largest size. A coupling is the size of eQVzz/h, for the isotope's tabulated quadrupole moment Q (Stone, IAEA, INDC(NDS)-0833, 2021). A site's number counts its element's sites in the structure's order.", "The gradients are those of the magnetic state, whose order, uneven filling of the orbitals or slight distortion can give a site a gradient or an asymmetry that the structure's symmetry forbids. Where it makes a site's atoms differ, the largest is given. An NQR line leaves out the hyperfine field of that order, which would split it.", "The remaining notes are on the crystal's structure and ground state.", "r²SCAN+U can choose the wrong magnetic order, or give one to a crystal that really has none."], "caution": "Some of these results are doubtful; see the notes after them.", "values": {"sites": {"Na": {"Vzz_1e21_V_per_m2": 0.7, "asymmetry": 0.87, "Vzz_axis": "along b", "isotope": "23Na", "quadrupole_coupling_size_MHz": 1.75, "highest_NQR_line_MHz": 0.978}, "Ru": {"Vzz_1e21_V_per_m2": -19.1, "asymmetry": 0.0, "isotope": "101Ru", "quadrupole_coupling_size_MHz": 213, "highest_NQR_line_MHz": 63.8}, "Mo": {"Vzz_1e21_V_per_m2": 4.01, "asymmetry": 0.47, "isotope": "95Mo", "quadrupole_coupling_size_MHz": 2.14, "highest_NQR_line_MHz": 0.616}, "O1": {"Vzz_1e21_V_per_m2": 4.17, "asymmetry": 0.62, "isotope": "17O", "quadrupole_coupling_size_MHz": 2.58, "highest_NQR_line_MHz": 0.728}, "O2": {"Vzz_1e21_V_per_m2": -0.86, "asymmetry": 0.18, "isotope": "17O", "quadrupole_coupling_size_MHz": 0.535, "highest_NQR_line_MHz": 0.159}, "O3": {"Vzz_1e21_V_per_m2": 5.84, "asymmetry": 0.17, "isotope": "17O", "quadrupole_coupling_size_MHz": 3.61, "highest_NQR_line_MHz": 1.08}}}, "structure": {"cell": {"a": 9.001, "b": 5.767, "c": 6.752, "beta": 91.94}, "sites": [["Na", "2a", 0, 0, 0], ["Ru", "2c", 0, 0, 0.5], ["Mo", "4i", 0.3524, 0, 0.2667], ["O", "4i", 0.2184, 0, 0.4499], ["O", "4i", 0.267, 0, 0.0362], ["O", "8j", 0.0302, 0.2433, 0.7099]], "relaxed_in": "r²SCAN+U (U = 2.7 eV on Mo)", "starting_structure": "a calculated one from the Open Quantum Materials Database"}, "ground_state": {"method": "r²SCAN+U", "program": "dft", "energy_above_hull_meV_per_atom": 59, "magnetic_order": "ferromagnetic", "kind_of_order_is_decided_in_this_method": false}, "notes_on_the_results": {"notes": ["Where the asymmetry is near 1, Vzz's sign and axis say little.", "The remaining notes are on the crystal's structure and ground state.", "The crystal's relaxation moved far from the starting structure.", "The crystal's relaxation began in space group P-3m1 with 12 atoms in the primitive cell, and didn't keep that symmetry.", "The magnetic order is undecided, since the lowest states are too close to rank with confidence.", "The crystal has moments on Ru, which has no U, and in our tests on such compounds the gap in r²SCAN+U was typically a third of HSE06's.", "The ground state leaves out spin–orbit coupling, which is strong on Ru, and can change or remove the moments, and with them the order and any gap."]}, "run_times": {"this_property": ["r²SCAN+U single point with electric field gradients (12 atoms, 240 k-points, spin-polarised): 31 s on 16 vCPUs (Intel Xeon)."]}}